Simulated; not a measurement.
{"formula": "V8Al3", "space_group": "C2/m", "property": "orbital make-up of the electronic states", "method": {"name": "r²SCAN, with Löwdin's projections of the states", "program": "our DFT code", "known_error": "In our tests on 61 crystals, our DFT code and VASP agreed within 0.05 eV on a centre and 1 point on a share nine times in ten, but another choice of orbitals often changes a share by 10 to 60% of itself, and typically moves a centre by 0.1 eV, or by 0.3 for an early metal's d and 0.7 for a metal's p."}, "notes": ["Our DFT code projects the states on free atoms' orbitals, made orthogonal by Löwdin's method, and our own script averages over energy, so counts and shares are approximate.", "A shell's centre is the mean energy of the middle 80% of its filled states, over all its element's atoms, and its marks are the means around their 10% and 90% points. Its count includes its share of the bonds, so a formally empty shell has one too.", "Energies are from the Fermi level, and states are counted down to −17 eV. A shell may have gaps between its marks, so its centre is a mean and needn't be a level. Weight in a distant band can pull a mark far out, and the centre too.", "Densities of states are of both spins, and are converged to about 5%, except beside narrow peaks and in dips. Those at the Fermi level are averaged over about 0.1 eV, so beside a steep edge they take in its tail.", "The rest of the states lies in shells that aren't named, such as most elements' outer s, or in no orbital, as between the atoms. Most metals' empty p shells aren't projected on, so their neighbours' counts and shares take in part of that weight.", "The remaining notes are on the crystal's structure and ground state.", "r²SCAN can give a metal moments that are too large, or that the real one lacks, and can choose the wrong order."], "values": {"filled_shells": {"V 3d": {"electrons_per_atom": 4.0, "centre_eV": -1.49, "lower_mark_eV": -3.2, "upper_mark_eV": -0.3}, "Al 3p": {"electrons_per_atom": 2.5, "centre_eV": -3.32, "lower_mark_eV": -6.2, "upper_mark_eV": -1.2}}, "states_at_the_fermi_level_per_eV_per_atom": 0.85, "mean_states_per_eV_per_atom_in_ranges_from_the_fermi_level": {"−1.5 to 0 eV": 1.24, "−0.3 to 0 eV": 0.96, "0 to 0.3 eV": 0.69, "0 to 1.5 eV": 0.77}, "shares_at_the_fermi_level_percent": {"V 3d": 86, "Al 3p": 6, "the rest": 8}, "states_at_the_fermi_level_per_eV_per_atom_of_its_element": {"V 3d": 1.01, "Al 3p": 0.17}}, "structure": {"cell": {"a": 27.333, "b": 4.317, "c": 2.573, "beta": 93.36}, "sites": [["V", "4i", 0.0915, 0, 0.5477], ["V", "4i", 0.1842, 0, 0.4681], ["V", "4i", 0.2701, 0, 0.1857], ["V", "4i", 0.4548, 0, 0.4305], ["Al", "2a", 0, 0, 0], ["Al", "4i", 0.3644, 0, 0.9329]], "relaxed_in": "r²SCAN", "starting_structure": "a calculated one from the Alexandria database"}, "ground_state": {"method": "r²SCAN", "program": "our DFT code", "energy_above_hull_meV_per_atom": 105, "magnetic_order": "antiferromagnetic"}, "notes_on_the_results": {"notes": ["Within 1.5 eV of the Fermi level the density of states, per eV and atom and averaged over about 0.1 eV, is highest (1.54) at −1.00 eV. It stays above half of that from −1.98 to +0.08 eV, which reaches beyond those 1.5 eV. Within 1.5 eV of the Fermi level it is lowest (0.57) at +0.50 eV.", "The remaining notes are on the crystal's structure and ground state.", "The crystal's relaxation began in space group Immm with 11 atoms in the primitive cell, and didn't keep that symmetry."]}, "run_times": {"this_property": ["Our DFT code, r²SCAN single point with density of states (22 atoms, 448 k-points, 3,328-point k-mesh for the density of states, spin-polarised): 6.7 min on 16 vCPUs (Intel Xeon)."]}}